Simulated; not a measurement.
{"formula": "Ni3(AsO4)2", "space_group": "P2_1/c", "property": "orbital make-up of the electronic states", "method": {"name": "r²SCAN+U (U = 2.4 eV on Ni), with Löwdin's projections of the states", "program": "our DFT code", "known_error": "In our tests on eleven compounds of Cr to Ni, VASP's U, which acts on other orbitals than our DFT code's, gave the d states 1 to 9 points more of the valence edge, in one made the lowest empty state another band's, and moved the d states' centre up by up to 0.4 eV and the anion's p down by up to 0.6 in the five where those were compared, while another choice of orbitals often changes a share by 10 to 60% of itself."}, "notes": ["Our DFT code projects the states on free atoms' orbitals, made orthogonal by Löwdin's method, and our own script averages over energy, so counts and shares are approximate.", "A shell's centre is the mean energy of the middle 80% of its filled states, over all its element's atoms, and its marks are the means around their 10% and 90% points. Its count includes its share of the bonds, so a formally empty shell has one too.", "What a shell has below the lowest energy that is counted, as in the 2s bands of N, O and F, is left out, so its count can be short.", "Energies are from the valence-band top, and states are counted down to −12 eV, or −17 for As 4s. A shell may have gaps between its marks, so its centre is a mean and needn't be a level. Weight in a distant band can pull a mark far out, and the centre too.", "The U lowers the filled states of the shell that it acts on and raises the empty ones, so these figures depend on its size.", "The shares of the highest filled and the lowest empty state are means over any states that are degenerate with them. Those within 0.3 eV can differ, since a flatter band nearby can outweigh that state.", "The remaining notes are on the crystal's structure and ground state.", "In our tests on oxides of divalent Mn or Ni, the gap in r²SCAN with a U was mostly too narrow, by up to 1.8 eV.", "r²SCAN+U can choose the wrong magnetic order, or give one to a crystal that really has none."], "caution": "Some of these results are doubtful; see the notes after them.", "values": {"filled_shells": {"Ni 3d": {"electrons_per_atom": 8.2, "centre_eV": -2.37, "lower_mark_eV": -5.0, "upper_mark_eV": -0.7}, "As 4s": {"electrons_per_atom": 0.6, "centre_eV": -9.09, "lower_mark_eV": -9.4, "upper_mark_eV": -6.6}, "As 4p": {"electrons_per_atom": 1.2, "centre_eV": -5.28, "lower_mark_eV": -6.4, "upper_mark_eV": -2.2}, "O 2p": {"electrons_per_atom": 5.1, "centre_eV": -3.08, "lower_mark_eV": -6.5, "upper_mark_eV": -0.6}}, "shares_within_0.3_eV_of_the_valence_band_top_percent": {"O 2p": 67, "Ni 3d": 30, "As 4p": 1, "the rest": 2}, "shares_within_0.3_eV_of_the_conduction_band_bottom_percent": {"As 4s": 22, "O 2p": 18, "Ni 3d": 5, "As 4p": 1, "the rest": 54}, "shares_of_the_highest_filled_state_percent": {"O 2p": 68, "Ni 3d": 29, "the rest": 2}, "shares_of_the_lowest_empty_state_percent": {"As 4s": 22, "O 2p": 15, "Ni 3d": 3, "As 4p": 1, "the rest": 60}}, "structure": {"cell": {"a": 5.776, "b": 9.574, "c": 10.203, "beta": 92.88}, "sites": [["Ni", "4e", 0.1162, 0.1348, 0.4657], ["Ni", "4e", 0.358, 0.1364, 0.216], ["Ni", "4e", 0.3614, 0.6228, 0.5578], ["As", "4e", 0.1254, 0.0561, 0.7953], ["As", "4e", 0.3663, 0.6565, 0.8812], ["O", "4e", 0.1139, 0.0044, 0.1325], ["O", "4e", 0.1179, 0.0072, 0.6356], ["O", "4e", 0.1327, 0.2329, 0.8057], ["O", "4e", 0.1553, 0.7326, 0.965], ["O", "4e", 0.368, 0.019, 0.3815], ["O", "4e", 0.3727, 0.5111, 0.3771], ["O", "4e", 0.3839, 0.7251, 0.729], ["O", "4e", 0.3969, 0.2444, 0.5468]], "relaxed_in": "r²SCAN+U (U = 2.4 eV on Ni)", "starting_structure": "a measured one from the Crystallography Open Database"}, "ground_state": {"method": "r²SCAN+U", "program": "our DFT code", "energy_above_hull_meV_per_atom": 0, "magnetic_order": "antiferromagnetic"}, "notes_on_the_results": {"notes": ["The rest of the states lies in shells that aren't named, such as most elements' outer s, or in no orbital, as between the atoms. At the conduction-band bottom it is so large that the named shells are a poor description. Most metals' empty p shells aren't projected on, so their neighbours' counts and shares take in part of that weight."]}, "run_times": {"this_property": ["Our DFT code, r²SCAN+U single point with density of states (52 atoms, 45 k-points, 360-point k-mesh for the density of states, spin-polarised): 22 min on 16 vCPUs (AMD EPYC)."]}}